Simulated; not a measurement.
{"formula": "CaZn2P2", "space_group": "P-3m1", "property": "orbital make-up of the electronic states", "method": {"name": "r²SCAN, with Löwdin's projections of the states", "program": "our DFT code", "known_error": "In our tests on 61 crystals, our DFT code and VASP agreed within 0.05 eV on a centre and 1 point on a share nine times in ten, but another choice of orbitals often changes a share by 10 to 60% of itself, and typically moves a centre by 0.1 eV, or by 0.3 for an early metal's d and 0.7 for a metal's p."}, "notes": ["Our DFT code projects the states on free atoms' orbitals, made orthogonal by Löwdin's method, and our own script averages over energy, so counts and shares are approximate.", "A shell's centre is the mean energy of the middle 80% of its filled states, over all its element's atoms, and its marks are the means around their 10% and 90% points. Its count includes its share of the bonds, so a formally empty shell has one too.", "In our tests against measurement (in arXiv:1505.05245 and arXiv:2007.11150), r²SCAN put the d states of Zn and Cd 1.6 to 3.2 eV too high.", "Energies are from the valence-band top, and states are counted down to −17 eV. A shell may have gaps between its marks, so its centre is a mean and needn't be a level. Weight in a distant band can pull a mark far out, and the centre too.", "The shares of the highest filled and the lowest empty state are means over any states that are degenerate with them. Those within 0.3 eV can differ, since a flatter band nearby can outweigh that state.", "The empty d shell of Ca is projected on for the shares, and not for the counts.", "The d shell of Ca is wide enough to take in part of the neighbours' states, so its weight in the filled states can be too high.", "The remaining notes are on the crystal's structure and ground state.", "The gap in r²SCAN is typically 20 to 30% too narrow, by our tests."], "caution": "Some of these results are doubtful; see the notes after them.", "values": {"filled_shells": {"Zn 3d": {"electrons_per_atom": 10.0, "centre_eV": -7.4, "lower_mark_eV": -7.7, "upper_mark_eV": -6.9}, "P 3p": {"electrons_per_atom": 4.8, "centre_eV": -2.88, "lower_mark_eV": -5.9, "upper_mark_eV": -1.1}}, "shares_within_0.3_eV_of_the_valence_band_top_percent": {"P 3p": 89, "Zn 3d": 5, "Ca 3d": 3, "the rest": 3}, "shares_within_0.3_eV_of_the_conduction_band_bottom_percent": {"Ca 3d": 45, "P 3p": 12, "Zn 3d": 2, "the rest": 41}, "shares_of_the_highest_filled_state_percent": {"P 3p": 93, "Zn 3d": 5, "the rest": 2}, "shares_of_the_lowest_empty_state_percent": {"Ca 3d": 41, "P 3p": 12, "Zn 3d": 2, "the rest": 45}}, "structure": {"cell": {"a": 4.014, "c": 6.811}, "sites": [["Ca", "1a", 0, 0, 0], ["Zn", "2d", "1/3", "2/3", 0.3668], ["P", "2d", "1/3", "2/3", 0.7366]], "relaxed_in": "r²SCAN", "starting_structure": "a measured one from the Crystallography Open Database"}, "ground_state": {"method": "r²SCAN", "program": "our DFT code", "energy_above_hull_meV_per_atom": 0, "magnetic_order": "none"}, "notes_on_the_results": {"notes": ["The rest of the states lies in shells that aren't named, such as most elements' outer s, or in no orbital, as between the atoms. At the conduction-band bottom it is so large that the named shells are a poor description. Most metals' empty p shells aren't projected on, so their neighbours' counts and shares take in part of that weight."]}, "run_times": {"this_property": ["Our DFT code, r²SCAN single point with density of states, 2 runs (5 atoms, 196 k-points, 2,048-point k-mesh for the density of states): 16 to 18 s each on 4 vCPUs (Intel Xeon).", "Of these, the runs added for the analysis of the shells used 64 vCPU-seconds.", "Of these, the runs added for the analysis of the band edges used 72 vCPU-seconds."]}}